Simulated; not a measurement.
{"formula": "CsK2Yb(PO4)2", "space_group": "P-3m1", "property": "phonon spectrum", "method": {"name": "harmonic phonons by finite displacements in r²SCAN", "program": "The DFT code for the forces and phonopy 4.13 for the interpolation, with our own scripts for the force constants and sums", "known_error": "In our tests of r²SCAN on magnetic insulators, mostly with a U, the highest optical frequency at Γ, without any longitudinal shift, was typically 1% from the measured one and at worst 35% (17 crystals), and the entropy, which lacks the spins' part, up to 22% too low (4)."}, "notes": ["The force constants are from frozen waves at 4 distinct wavevectors, on a superlattice that is at least 11 Å across.", "The LO–TO splitting is from Born charges and ε∞ found by perturbation theory with PBEsol+U, on the crystal as relaxed in PBEsol+U, with a U of 5.4 eV on Yb, so the longitudinal modes and the highest frequency are less sure than the rest.", "The optical frequencies at Γ are without the shift of the longitudinal modes.", "The sums over the modes are given whether or not the crystal survives to each temperature, and leave out anharmonicity, thermal expansion and the spins' part.", "An instability between the calculated wavevectors could be missed, as could a weak one to a uniform strain.", "The Debye temperature is that of a Debye spectrum with the same mean frequency, and can lie far from the usual one, which rests on the sound waves.", "The dispersion's lines are in the reciprocal axes of the conventional cell, and run from Γ up to the wave that doubles the primitive cell. A point with * is interpolated, which is least sure for the lowest branches, and can make a real mode imaginary. At ζ = 0 the longitudinal modes have their shift for that direction.", "The values leave out spin–orbit coupling.", "The remaining notes are on the crystal's structure and ground state.", "r²SCAN binds trivalent Yb too weakly, by about 0.6 eV for each Yb atom beyond its usual error, and divalent YbCl₂ by 0.4, in our tests against measurement. It also puts Yb's filled 4f levels too high, which narrows the gap of a compound of divalent Yb or closes it.", "Beside the open 4f shell of trivalent Ce, Eu or Yb, the gap in r²SCAN usually opens at the 4f levels, and was 4 to 8 times too narrow in our tests on five oxides.", "With spin–orbit coupling a gap in r²SCAN is usually too narrow, so it needn't be nearer the real one than the gap without.", "r²SCAN can choose the wrong magnetic order, or give one to a crystal that really has none."], "caution": "The crystal's structure or ground state is in some doubt; see the notes after the results.", "structure": {"cell": {"a": 5.64, "c": 7.903}, "sites": [["Cs", "1a", 0, 0, 0], ["K", "2d", "1/3", "2/3", 0.2579], ["Yb", "1b", 0, 0, 0.5], ["P", "2d", "1/3", "2/3", 0.7296], ["O", "2d", "1/3", "2/3", 0.9209], ["O", "6i", 0.1845, 0.8155, 0.6607]], "relaxed_in": "r²SCAN", "starting_structure": "a measured one from the Crystallography Open Database"}, "values": {"has_imaginary_modes": false, "highest_frequency_cm-1": 1162, "optical_frequencies_at_gamma_cm-1": [59, 59, 64, 64, 96, 102, 103, 107, 136, 136, 149, 149, 150, 150, 160, 190, 190, 193, 193, 210, 219, 383, 383, 409, 409, 528, 552, 572, 572, 576, 576, 971, 971, 971, 971, 973, 992, 1101, 1150], "highest_longitudinal_frequency_at_gamma_cm-1": 1162, "frequencies_at_zone_boundary_cm-1": {"A": [30, 30, 46, 46, 64, 64, 69, 88, 102, 104, 114, 135, 135, 144, 144, 160, 165, 165, 176, 176, 199, 199, 233, 255, 385, 385, 407, 407, 544, 548, 574, 574, 574, 574, 971, 971, 972, 972, 982, 992, 1149, 1160], "M": [47, 55, 55, 77, 89, 92, 94, 98, 105, 108, 127, 143, 150, 151, 151, 163, 171, 179, 181, 197, 200, 207, 211, 231, 378, 396, 401, 408, 533, 540, 572, 577, 584, 591, 970, 973, 974, 977, 986, 1100, 1116, 1117], "L": [54, 54, 54, 81, 82, 86, 87, 98, 106, 124, 137, 141, 148, 153, 159, 162, 173, 177, 178, 194, 200, 207, 212, 221, 379, 400, 401, 408, 530, 538, 573, 576, 585, 589, 970, 972, 974, 978, 990, 1084, 1113, 1128]}, "dispersion_cm-1": {"(ζ, 0, 0)": {"ζ = 0": [0, 0, 0, 59, 59, 64, 67, 96, 102, 103, 107, 136, 139, 149, 149, 150, 151, 160, 190, 190, 193, 210, 219, 276, 383, 384, 409, 409, 528, 552, 573, 576, 576, 579, 971, 971, 971, 973, 993, 1080, 1101, 1150], "ζ = 1/4*": [40, 48, 58, 69, 73, 85, 92, 99, 102, 104, 110, 140, 140, 144, 146, 156, 163, 176, 186, 190, 201, 203, 206, 260, 381, 392, 405, 407, 528, 547, 570, 579, 580, 586, 970, 973, 974, 977, 984, 1092, 1103, 1138], "ζ = 1/2": [47, 55, 55, 77, 89, 92, 94, 98, 105, 108, 127, 143, 150, 151, 151, 163, 171, 179, 181, 197, 200, 207, 211, 231, 378, 396, 401, 408, 533, 540, 572, 577, 584, 591, 970, 973, 974, 977, 986, 1100, 1116, 1117]}, "(ζ, ζ, 0)": {"ζ = 0": [0, 0, 0, 59, 59, 64, 67, 96, 102, 103, 107, 136, 139, 149, 149, 150, 151, 160, 190, 190, 193, 210, 219, 276, 383, 384, 409, 409, 528, 552, 573, 576, 576, 579, 971, 971, 971, 973, 993, 1080, 1101, 1150], "ζ = 1/3*": [29, 55, 55, 87, 91, 91, 97, 97, 123, 130, 131, 131, 141, 153, 153, 179, 179, 180, 185, 185, 192, 211, 211, 217, 380, 396, 396, 412, 535, 535, 566, 576, 593, 593, 970, 970, 978, 986, 986, 1101, 1111, 1111], "ζ = 1/2": [47, 55, 55, 77, 89, 92, 94, 98, 105, 108, 127, 143, 150, 151, 151, 163, 171, 179, 181, 197, 200, 207, 211, 231, 378, 396, 401, 408, 533, 540, 572, 577, 584, 591, 970, 973, 974, 977, 986, 1100, 1116, 1117]}, "(0, 0, ζ)": {"ζ = 0": [0, 0, 0, 59, 59, 64, 64, 96, 102, 103, 131, 136, 136, 149, 149, 150, 150, 160, 190, 190, 193, 193, 219, 268, 383, 383, 409, 409, 543, 552, 573, 573, 576, 576, 971, 971, 971, 971, 983, 993, 1150, 1162], "ζ = 1/4*": [28, 28, 39, 44, 44, 69, 69, 95, 103, 108, 118, 135, 135, 146, 146, 157, 157, 160, 183, 183, 197, 197, 225, 263, 384, 384, 408, 408, 543, 550, 573, 573, 575, 575, 971, 971, 972, 972, 983, 992, 1150, 1161], "ζ = 1/2": [30, 30, 46, 46, 64, 64, 69, 88, 102, 104, 114, 135, 135, 144, 144, 160, 165, 165, 176, 176, 199, 199, 233, 255, 385, 385, 407, 407, 544, 548, 574, 574, 574, 574, 971, 971, 972, 972, 982, 992, 1149, 1160]}}, "density_of_states": {"bin_width_cm-1": 100, "percent_of_modes": [18, 32, 8, 5, 4, 14, 0, 0, 0, 12, 2, 5]}, "mean_frequency_cm-1": 391, "mean_frequency_by_element_cm-1": {"Cs": 67, "K": 126, "Yb": 140, "P": 642, "O": 466}, "debye_temperature_of_the_mean_frequency_K": 750, "widest_gap_cm-1": 376, "branch_groups": [{"branches": 24, "range_cm-1": [0, 276], "kinetic_energy_percent": {"O": 43, "K": 25, "Cs": 12, "Yb": 12}}, {"branches": 4, "range_cm-1": [378, 412], "kinetic_energy_percent": {"O": 99}}, {"branches": 2, "range_cm-1": [526, 552], "kinetic_energy_percent": {"O": 75, "P": 24}}, {"branches": 4, "range_cm-1": [566, 593], "kinetic_energy_percent": {"O": 66, "P": 33}}, {"branches": 8, "range_cm-1": [969, 1162], "kinetic_energy_percent": {"O": 70, "P": 30}}], "zero_point_energy_meV_per_atom": 72.7, "vibrational_free_energy_meV_per_atom": {"50 K": 72, "100 K": 69, "200 K": 55, "298 K": 34, "600 K": -67, "1000 K": -253}, "vibrational_entropy_J_per_K_mol_atoms": {"50 K": 2.9, "100 K": 8.5, "200 K": 17.6, "298 K": 24.4, "600 K": 38.7, "1000 K": 50.5}, "isochoric_heat_capacity_J_per_K_mol_atoms": {"50 K": 5.5, "100 K": 10.7, "200 K": 15.5, "298 K": 18.3, "600 K": 22.3, "1000 K": 23.9}, "isochoric_specific_heat_at_298_K_J_per_g_K": 0.446, "mean_on_site_force_constant_N_per_m": {"Cs": 40, "K": 41, "Yb": 264, "P": 998, "O": 315}, "rms_displacement_along_one_axis_at_298_K_Å": {"Cs": 0.126, "K": 0.13, "Yb": 0.076, "P": 0.076, "O": 0.128}, "rms_displacement_along_one_axis_at_0_K_Å": {"Cs": 0.046, "K": 0.062, "Yb": 0.031, "P": 0.04, "O": 0.067}, "rms_displacement_by_axis_at_298_K_Å": {"Cs": {"c": 0.105, "perpendicular to c": 0.135}, "K": {"c": 0.158, "perpendicular to c": 0.113}, "Yb": {"c": 0.091, "perpendicular to c": 0.068}, "P": {"c": 0.084, "perpendicular to c": 0.072}, "O": {"c": 0.136, "perpendicular to c": 0.124}}}, "ground_state": {"method": "r²SCAN", "program": "dft", "energy_above_hull_meV_per_atom": 0, "magnetic_order": "ferromagnetic", "kind_of_order_is_decided_in_this_method": false}, "notes_on_the_results": {"notes": ["The zone's boundary is listed only where a wave doubles the cell. The softest mode there has 53% of its kinetic energy on O, 32% on Cs and 11% on K. O moves furthest.", "The forces are those of its calculated ferromagnetic order at 0 K.", "The remaining notes are on the crystal's structure and ground state.", "The magnetic order is undecided, since the lowest states are too close to rank with confidence.", "The gap depends on the order: in r²SCAN and on the same k-points, another state, with opposed spins and no net moment, has a gap that is 0.07 eV wider."]}, "run_times": {"this_property": ["r²SCAN single point, 49 runs (spin-polarised): from 30 s (14 atoms, 288 k-points) to 10 min (28 atoms, 144 k-points) on 16 vCPUs (AMD EPYC), summing to 4.3 h.", "PBEsol+U single point, 5 runs (14 atoms, spin-polarised): from 8 s (36 k-points, light settings) to 38 s (240 k-points) on 4 vCPUs (AMD EPYC), summing to 86 s.", "PBEsol+U search for the lowest filling of the orbitals, 2 runs (14 atoms, 18 k-points, spin-polarised, light settings): 9 to 28 s each on 4 vCPUs (AMD EPYC).", "PBEsol+U relaxation (14 atoms, 48 k-points, spin-polarised, 7 steps): 53 s on 4 vCPUs (AMD EPYC).", "PBEsol+U single point with band energies (14 atoms, 240 k-points, bands at 40 k-points, spin-polarised): 14 s on 16 vCPUs (AMD EPYC).", "PBEsol+U single point with band energies (14 atoms, 240 k-points, bands at 11 k-points, spin-polarised): 40 s on 4 vCPUs (AMD EPYC).", "PBEsol+U DFPT permittivity and Born charges with their ground state (14 atoms, 144 k-points, spin-polarised): 1.8 min on 16 vCPUs (AMD EPYC).", "phonopy, phonon spectrum and thermal properties from given force constants (14 atoms): 4 s on 4 vCPUs (AMD EPYC).", "phonopy, phonon density of states from given force constants (14 atoms): 3 s on 4 vCPUs (AMD EPYC).", "phonopy, phonon dispersion from given force constants (14 atoms): 2 s on 4 vCPUs (AMD EPYC).", "Together these used 69 vCPU-hours."]}}